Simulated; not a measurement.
{"formula": "RuO2F", "space_group": "Pnna", "property": "orbital make-up of the electronic states", "method": {"name": "r²SCAN, with Löwdin's projections of the states", "program": "our DFT code", "known_error": "In our tests on 61 crystals, our DFT code and VASP agreed within 0.05 eV on a centre and 1 point on a share nine times in ten, but another choice of orbitals often changes a share by 10 to 60% of itself, and typically moves a centre by 0.1 eV, or by 0.3 for an early metal's d and 0.7 for a metal's p."}, "notes": ["Our DFT code projects the states on free atoms' orbitals, made orthogonal by Löwdin's method, and our own script averages over energy, so counts and shares are approximate.", "A shell's centre is the mean energy of the middle 80% of its filled states, over all its element's atoms, and its marks are the means around their 10% and 90% points. Its count includes its share of the bonds, so a formally empty shell has one too.", "What a shell has below the lowest energy that is counted, as in the 2s bands of N, O and F, is left out, so its count can be short.", "Energies are from the valence-band top, and states are counted down to −12 eV. A shell may have gaps between its marks, so its centre is a mean and needn't be a level. Weight in a distant band can pull a mark far out, and the centre too.", "The shares of the highest filled and the lowest empty state are means over any states that are degenerate with them. Those within 0.3 eV can differ, since a flatter band nearby can outweigh that state.", "The rest of the states lies in shells that aren't named, such as most elements' outer s, or in no orbital, as between the atoms. Most metals' empty p shells aren't projected on, so their neighbours' counts and shares take in part of that weight.", "The remaining notes are on the crystal's structure and ground state.", "r²SCAN can choose the wrong magnetic order, or give one to a crystal that really has none."], "caution": "The crystal's structure or ground state is in some doubt; see the notes after the results.", "structure": {"cell": {"a": 5.279, "b": 4.712, "c": 8.574}, "sites": [["Ru", "4c", 0.25, 0, 0.0744], ["O", "8e", 0.0616, 0.2088, 0.9339], ["F", "4d", 0.1146, 0.25, 0.25]], "relaxed_in": "r²SCAN", "starting_structure": "a calculated one from the Alexandria database"}, "values": {"filled_shells": {"Ru 4d": {"electrons_per_atom": 5.6, "centre_eV": -4.11, "lower_mark_eV": -7.0, "upper_mark_eV": -0.5}, "O 2p": {"electrons_per_atom": 4.6, "centre_eV": -3.54, "lower_mark_eV": -6.4, "upper_mark_eV": -0.9}, "F 2p": {"electrons_per_atom": 5.6, "centre_eV": -4.65, "lower_mark_eV": -7.0, "upper_mark_eV": -2.7}}, "shares_within_0.3_eV_of_the_valence_band_top_percent": {"O 2p": 49, "Ru 4d": 44, "F 2p": 5, "the rest": 2}, "shares_within_0.3_eV_of_the_conduction_band_bottom_percent": {"Ru 4d": 62, "O 2p": 32, "F 2p": 4, "the rest": 2}, "shares_of_the_highest_filled_state_percent": {"Ru 4d": 46, "O 2p": 46, "F 2p": 6, "the rest": 2}, "shares_of_the_lowest_empty_state_percent": {"Ru 4d": 66, "O 2p": 28, "F 2p": 3, "the rest": 2}}, "ground_state": {"method": "r²SCAN", "program": "our DFT code", "energy_above_hull_meV_per_atom": 67, "magnetic_order": "antiferromagnetic"}, "notes_on_the_results": {"notes": ["The remaining notes are on the crystal's structure and ground state.", "Without a U, the gap in r²SCAN of a compound with moments on an open d shell can be several times too narrow.", "The ground state leaves out spin–orbit coupling, which is strong on Ru, and can change or remove the moments, and with them the order and any gap."]}, "run_times": {"this_property": ["Our DFT code, r²SCAN single point with density of states (16 atoms, 90 k-points, 924-point k-mesh for the density of states, spin-polarised): 68 s on 16 vCPUs (AMD EPYC)."]}}